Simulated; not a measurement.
{"formula": "Ba2CuMgCr2F14", "space_group": "C2/c", "property": "relaxed structure and formation energy", "method": {"name": "r²SCAN+U (U = 1 eV on Cr)", "program": "dft", "known_error": "On oxides and halides with a U in our tests, it missed measured formation enthalpies by 0.03 eV per atom and volumes by 1% on average. Its competing phases and elements may have used any of our builds. Put on one zero, their energies agreed within 0.13 meV per atom in nine of ten, but about one magnetic run in fifty ended in another state."}, "notes": ["A learned potential took the relaxation's first steps, and DFT finished it. No distortion of lower symmetry was looked for, except any that an order of spins or orbitals brings, so the crystal may be unstable against one.", "The hull is built from a list of measured and predicted phases of these elements, in the same method. Most of those were relaxed by a learned potential and then loosely by DFT, which in a few left the potential's cell as it was.", "The energies of the metals with a U, and of O₂, F₂ and Cl₂, each have a shift that is fitted to measured formation enthalpies.", "In our tests on fluorides of Cr and Co, the method favoured the metal's higher valence by about 0.2 eV per metal atom, which bears on the energy above the hull.", "A label such as F1 counts that element's sites, in the structure's order.", "r²SCAN+U can choose the wrong magnetic order, or give one to a crystal that really has none."], "caution": "Some of these results are doubtful; see the notes after them.", "values": {"formation_energy_eV_per_atom": -3.362, "energy_above_hull_meV_per_atom": 24, "band_gap_eV": 1.59, "gap_is_direct": true, "least_direct_gap_eV": 1.59, "density_g_per_cm3": 4.69, "volume_Å3_per_atom": 12.97, "magnetic_order": "ferrimagnetic", "kind_of_order_is_decided_in_this_method": false, "net_moment_μB_per_formula_unit": 5.0, "dimensions_of_bonding": 3, "is_polar": false, "nearest_neighbours_Å": {"Cr–F": 1.89, "Cu–F": 1.9, "Mg–F": 2.06, "Ba–F": 2.64}, "neighbours": {"Ba": "10 F at 2.64 to 2.95 Å [2 more F at 3.32 to 3.41 Å]", "Cu": "6 F (2 at 1.90, 2 at 1.94 and 2 at 2.33 Å) [CuF₆ octahedron, uneven bonds, angles 84 to 96°]", "Mg": "8 F (6 at 2.06 to 2.13 and 2 at 2.67 Å)", "Cr": "6 F at 1.89 to 1.93 Å [CrF₆ octahedron, angles 85 to 96°]", "F1 and F4": "1 Cr at 1.90 to 1.93 Å, 1 Mg at 2.06 to 2.13 Å and 1 Ba at 2.76 to 2.95 Å", "F2": "1 Cu at 1.90 Å, 1 Mg at 2.09 Å and 1 Ba at 2.66 Å", "F3": "1 Cr at 1.93 Å, 1 Cu at 1.94 Å (Cr–F–Cu 133°) and 1 Ba at 2.81 Å", "F5": "1 Cr at 1.92 Å, 1 Cu at 2.33 Å (Cr–F–Cu 117°) and 2 Ba at 2.73 and 2.82 Å", "F6": "1 Cr at 1.91 Å, 2 Ba at 2.64 and 2.79 Å and 1 Mg at 2.67 Å", "F7": "1 Cr at 1.89 Å and 2 Ba at 2.66 and 2.91 Å"}, "shortest_distances_of_other_pairs_Å": {"Mg–Cr": 3.36, "Cu–Cr": 3.55, "Ba–Cr": 3.56, "Cu–Mg": 3.61, "Ba–Cu": 3.8}, "lowest_mixture_of_other_formulas": [{"formula": "BaCrF5", "space_group": "P2_12_12_1", "share_of_atoms": 0.7, "formation_energy_eV_per_atom": -3.615, "structure_is_from": "the Materials Project"}, {"formula": "CuF2", "space_group": "P2_1/c", "share_of_atoms": 0.15, "formation_energy_eV_per_atom": -1.847, "structure_is_from": "the Materials Project"}, {"formula": "MgF2", "space_group": "P4_2/mnm", "share_of_atoms": 0.15, "formation_energy_eV_per_atom": -3.849, "structure_is_from": "the Materials Project"}], "energy_above_that_mixture_meV_per_atom": 24}, "structure": {"cell": {"a": 13.932, "b": 5.168, "c": 14.41, "beta": 91.44}, "sites": [["Ba", "8f", 0.1853, 0.4299, 0.1207], ["Cu", "4a", 0, 0, 0], ["Mg", "4e", 0, 0.9442, 0.25], ["Cr", "8f", 0.1183, 0.4881, 0.373], ["F", "8f", 0.0052, 0.3871, 0.6627], ["F", "8f", 0.0508, 0.0635, 0.1215], ["F", "8f", 0.0774, 0.3084, 0.4827], ["F", "8f", 0.108, 0.1965, 0.2901], ["F", "8f", 0.1366, 0.217, 0.9523], ["F", "8f", 0.1666, 0.3029, 0.7755], ["F", "8f", 0.2535, 0.0962, 0.5926]], "relaxed_in": "r²SCAN+U (U = 1 eV on Cr)", "before_relaxation": {"source": "a calculated one from the Materials Project", "space_group": "C2/c", "cell": {"a": 13.957, "b": 5.244, "c": 14.608, "beta": 91.84}, "sites": [["Ba", "8f", 0.1856, 0.424, 0.1234], ["Cu", "4a", 0, 0, 0], ["Mg", "4e", 0, 0.9305, 0.25], ["Cr", "8f", 0.1179, 0.4786, 0.3732], ["F", "8f", 0.0091, 0.3982, 0.6606], ["F", "8f", 0.0474, 0.0594, 0.1232], ["F", "8f", 0.0837, 0.2969, 0.4836], ["F", "8f", 0.11, 0.1889, 0.2889], ["F", "8f", 0.1374, 0.2296, 0.9551], ["F", "8f", 0.1601, 0.3002, 0.7752], ["F", "8f", 0.2482, 0.1002, 0.5967]]}}, "notes_on_the_results": {"notes": ["Through its 10 F, Ba shares a face with 1 Cr, edges with 1 Ba, 1 Cu, 2 Mg and 2 Cr, and corners with 4 Ba, 2 Cu, 1 Mg and 2 Cr. Through its 6 F, Cu shares edges with 2 Ba, and corners with 4 Ba, 2 Mg and 4 Cr. Through its 8 F, Mg shares edges with 4 Ba and 2 Cr, and corners with 2 Ba, 2 Cu and 2 Cr. Through its 6 F, Cr shares a face with 1 Ba, edges with 2 Ba and 1 Mg, and corners with 2 Ba, 2 Cu and 1 Mg.", "The formation energy is relative to bcc Ba, fcc Cu, hcp Mg, Cr's fitted energy and F₂'s fitted energy.", "No other structure of this formula was found to lie lower.", "The magnetic order is undecided, since the lowest states are too close to rank with confidence.", "Occupations of the d shells' natural orbitals, out of 1 for each spin, with U = 1 eV on Cr: Cr, majority 0.98, 0.97 × 2, 0.25, 0.24 and minority 0.20, 0.19, 0.09 × 2, 0.08.", "The band gap is direct, at the zone-boundary point k = (1, 0, 0). Both edges of the gap belong to the majority spin. The conduction bands are as low at the zone-boundary point k = (0.5, 0.5, 0), to within 0.01 eV. Here k is in the reciprocal axes of the conventional cell.", "The crystal has moments on Cu, which has no U, and in our tests on such compounds the gap in r²SCAN+U was typically a third of HSE06's."]}, "run_times": {"relaxation_and_ground_state": ["The learned potential PET-OMat, first guess at the structure, which DFT may not use (40 atoms): 13 s on 4 vCPUs (AMD EPYC).", "r²SCAN+U single point, 24 runs (spin-polarised): from 12 s (40 atoms, 12 k-points, light settings) to 53 s (40 atoms, 80 k-points) on 16 vCPUs (AMD EPYC), summing to 9.4 min.", "r²SCAN+U single point (40 atoms, 12 k-points, light settings): 23 s on 4 vCPUs (AMD EPYC).", "r²SCAN+U relaxation, 3 runs (40 atoms, 24 k-points, spin-polarised): from 34 s to 37 s (both of those: 4 steps) on 16 vCPUs (AMD EPYC), summing to 1.8 min.", "r²SCAN+U single point with band energies, 2 runs (40 atoms, 80 k-points, spin-polarised): 69 s (bands at 54 k-points) and 72 s (bands at 40 k-points) on 16 vCPUs (AMD EPYC).", "Together these used 3.6 vCPU-hours."]}}